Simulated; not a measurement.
{"formula": "PdCrTeO6", "space_group": "P4_2nm", "property": "orbital make-up of the electronic states", "method": {"name": "r²SCAN, with Löwdin's projections of the states", "program": "our DFT code", "known_error": "In our tests on 61 crystals, our DFT code and VASP agreed within 0.05 eV on a centre and 1 point on a share nine times in ten, but another choice of orbitals often changes a share by 10 to 60% of itself, and typically moves a centre by 0.1 eV, or by 0.3 for an early metal's d and 0.7 for a metal's p."}, "notes": ["Our DFT code projects the states on free atoms' orbitals, made orthogonal by Löwdin's method, and our own script averages over energy, so counts and shares are approximate.", "A shell's centre is the mean energy of the middle 80% of its filled states, over all its element's atoms, and its marks are the means around their 10% and 90% points. Its count includes its share of the bonds, so a formally empty shell has one too.", "What a shell has below the lowest energy that is counted, as in the 2s bands of N, O and F, is left out, so its count can be short.", "Energies are from the Fermi level, and states are counted down to −12 eV, or −17 for Te 5s. A shell may have gaps between its marks, so its centre is a mean and needn't be a level. Weight in a distant band can pull a mark far out, and the centre too.", "Densities of states are of both spins, and are converged to about 5%, except beside narrow peaks and in dips. Those at the Fermi level are averaged over about 0.1 eV, so beside a steep edge they take in its tail.", "The rest of the states lies in shells that aren't named, such as most elements' outer s, or in no orbital, as between the atoms. Most metals' empty p shells aren't projected on, so their neighbours' counts and shares take in part of that weight.", "These states are calculated without spin–orbit coupling, which would split Te 5p.", "The remaining notes are on the crystal's structure and ground state.", "Without a U, r²SCAN can turn an insulating oxide or halide with moments into a metal.", "r²SCAN can give a metal moments that are too large, or that the real one lacks, and can choose the wrong order."], "caution": "The crystal's structure or ground state is in some doubt; see the notes after the results.", "values": {"filled_shells": {"Pd 4d": {"electrons_per_atom": 8.1, "centre_eV": -3.91, "lower_mark_eV": -7.1, "upper_mark_eV": -1.3}, "Cr 3d": {"electrons_per_atom": 4.0, "centre_eV": -2.81, "lower_mark_eV": -6.5, "upper_mark_eV": -0.7}, "Te 5s": {"electrons_per_atom": 0.8, "centre_eV": -11.43, "lower_mark_eV": -11.9, "upper_mark_eV": -6.2}, "Te 5p": {"electrons_per_atom": 1.3, "centre_eV": -7.45, "lower_mark_eV": -8.5, "upper_mark_eV": -4.1}, "O 2p": {"electrons_per_atom": 5.0, "centre_eV": -4.68, "lower_mark_eV": -7.9, "upper_mark_eV": -2.0}}, "states_at_the_fermi_level_per_eV_per_atom": 0.15, "mean_states_per_eV_per_atom_in_ranges_from_the_fermi_level": {"−1.5 to 0 eV": 0.28, "−0.3 to 0 eV": 0.21, "0 to 0.3 eV": 0.18, "0 to 1.5 eV": 0.22}, "shares_at_the_fermi_level_percent": {"Pd 4d": 43, "O 2p": 35, "Cr 3d": 8, "Te 5s": 2, "Te 5p": 1, "the rest": 10}, "states_at_the_fermi_level_per_eV_per_atom_of_its_element": {"Pd 4d": 0.57, "Cr 3d": 0.1, "Te 5s": 0.03, "Te 5p": 0.017, "O 2p": 0.077}}, "structure": {"cell": {"a": 4.61, "c": 9.259}, "sites": [["Pd", "2a", 0, 0, 0], ["Cr", "2a", 0, 0, 0.3319], ["Te", "2a", 0, 0, 0.6664], ["O", "4c", 0.1857, 0.1857, 0.5019], ["O", "4c", 0.1974, 0.1974, 0.8232], ["O", "4c", 0.2018, 0.2018, 0.1731]], "relaxed_in": "r²SCAN", "starting_structure": "a calculated one from the Alexandria database"}, "ground_state": {"method": "r²SCAN", "program": "our DFT code", "energy_above_hull_meV_per_atom": 41, "magnetic_order": "ferrimagnetic", "kind_of_order_is_decided_in_this_method": false}, "notes_on_the_results": {"notes": ["Within 1.5 eV of the Fermi level the density of states, per eV and atom and averaged over about 0.1 eV, is highest (0.62) at the lower end of that range. Within 1.5 eV of the Fermi level it is lowest (0.083) at −1.20 eV.", "The remaining notes are on the crystal's structure and ground state.", "The magnetic order is undecided, since the lowest states are too close to rank with confidence.", "In its magnetic order, a distortion strains the crystal by up to 0.3% and shifts atoms by up to 0.05 Å, which is averaged out in the structure that is given."]}, "run_times": {"this_property": ["Our DFT code, r²SCAN single point with density of states (18 atoms, 256 k-points, 1,372-point k-mesh for the density of states, spin-polarised): 2.1 min on 16 vCPUs (AMD EPYC)."]}}